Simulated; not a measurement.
{"formula": "Ca2ZnSb2", "space_group": "P2_1/c", "property": "spin–orbit splittings at the band edges", "method": {"name": "r²SCAN with spin–orbit coupling", "program": "dft", "known_error": "In our tests on 11 semiconductors with no atom heavier than tellurium, r²SCAN's split-off energies were typically 5% under the measured ones (in Carrier and Wei, arXiv:cond-mat/0403409), while its gaps are usually too narrow, and its spin splittings have had only one test against measurement (Sakano et al., arXiv:1205.3005)."}, "notes": ["The bands, and so the gap, were made self-consistent with spin–orbit coupling, with no atom moved.", "The crystal has an inversion, which with time reversal keeps every level twofold, so no band's spins are split.", "The remaining notes are on the crystal's structure and ground state.", "Without spin–orbit coupling, a narrow gap in r²SCAN+rVV10 of a compound of Sb, Te, Hg or Tl can be too wide as well as too narrow.", "With spin–orbit coupling a gap in r²SCAN+rVV10 is usually too narrow, so it needn't be nearer the real one than the gap without."], "caution": "The crystal's structure or ground state is in some doubt; see the notes after the results.", "structure": {"cell": {"a": 9.162, "b": 7.909, "c": 7.655, "beta": 90.67}, "sites": [["Ca", "4e", 0.0961, 0.2435, 0.4994], ["Ca", "4e", 0.3543, 0.7134, 0.9909], ["Zn", "4e", 0.3786, 0.0837, 0.8314], ["Sb", "4e", 0.1311, 0.5693, 0.2554], ["Sb", "4e", 0.374, 0.0952, 0.2191]], "relaxed_in": "r²SCAN+rVV10", "starting_structure": "a calculated one from the Alexandria database"}, "values": {"r²SCAN_gap_without_the_coupling_eV": 0.6, "r²SCAN_gap_with_the_coupling_eV": 0.4, "valence_top_at": "Γ", "conduction_bottom_at": "Γ", "valence_split_off_energy_eV": 0.65, "valence_spin_splitting_meV": 0, "valence_spin_splitting_coefficient_α_eV_Å": 0, "conduction_spin_splitting_meV": 0, "conduction_spin_splitting_coefficient_α_eV_Å": 0}, "ground_state": {"method": "r²SCAN+rVV10", "program": "dft", "energy_above_hull_meV_per_atom": 11, "magnetic_order": "none"}, "notes_on_the_results": {"notes": ["Without the coupling, the valence edge at Γ has three levels within 48 meV. With it, the second pair of levels there lies 31 meV lower than the first, and the third 662 meV lower. That fits one threefold level which the crystal field has split, with a split-off energy of 645 meV, though the levels' orbitals weren't examined.", "Without the coupling, the conduction edge isn't a threefold level that lies clear of the other bands, so it gets no split-off energy.", "The remaining notes are on the crystal's structure and ground state.", "The crystal lies 11 meV per atom above another structure of this formula, one built by analogy with a form of Ca₂CdSb₂, in space group Pnma."]}, "run_times": {"this_property": ["r²SCAN single point (20 atoms, 3×3×3 k-mesh): 12 s on 4 vCPUs (AMD EPYC).", "r²SCAN single point (20 atoms, 72 k-points): 17 s on 16 vCPUs (AMD EPYC).", "r²SCAN single point with band energies, 2 runs (20 atoms, 48 k-points): 18 s (bands at 5 k-points) and 31 s (bands at 96 k-points) on 16 vCPUs (Intel Xeon).", "r²SCAN+SOC single point with band energies (20 atoms, 36 k-points, with a search for the band edges over many further k-points): 75 s on 16 vCPUs (Intel Xeon).", "Together these used 38 vCPU-minutes."]}}